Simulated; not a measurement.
{"formula": "ScHfPd2Al4", "space_group": "Amm2", "property": "optical response and colour of a metal", "method": {"name": "r²SCAN", "program": "dft", "known_error": "In our tests on 21 metals, its reflectance near 633 nm missed the measured one by 4 percentage points in the median, but by 19 to 28 in copper, TiN and AuAl₂, and in an earlier test by 38 in VN."}, "notes": ["The spectrum is that of independent particles, without local fields or spin–orbit coupling. The free electrons' damping isn't calculated, but taken as 0.1 eV. The transitions between bands are smeared by 0.1 eV, and their lifetimes, which would smooth peaks and dips, are left out.", "A reflectance is a flat surface's at normal incidence, and the colour is that of its mirror reflection in daylight. They and ε are means over polarisations. The film is free-standing and has that mean ε, and the sunlight is AM1.5G. The sphere is far smaller than the wavelength, and a value for a range is a mean over photon energy.", "The lowest plasmon is taken as the first energy at which ε₁ rises through zero with an ε₂ under 2, or under 5 if that zero is sharp. The strongest peak of energy loss can lie far higher. Over 8 eV ε₁ often grazes zero, so the plasmon can be many eV wide, and another zero could have counted. Its energy hasn't been tested against measurement."], "values": {"unscreened_plasma_energy_of_free_electrons_eV": 3.54, "least_unscreened_plasma_energy_over_polarisations_eV": 1.73, "polarisation_of_plasmon_and_onset": "along b", "lowest_plasmon_eV": 15.9, "interband_onset_eV": null, "reflectance_percent": {"450 nm": 50, "550 nm": 54, "633 nm": 56, "650 nm": 57}, "permittivity_at_633_nm": {"ε1": -1.5, "ε2": 21}, "interband_ε2": {"0.5 eV": 26, "0.75 eV": 24, "1 eV": 36, "1.25 eV": 38, "1.5 eV": 29, "2 eV": 20, "3 eV": 12, "5 eV": 11}, "plasmonic_quality_−ε1/ε2_at_633_nm": 0.07, "colour_CIELAB": {"L*": 78, "a*": 0, "b*": 4, "C*": 4}, "sunlight_absorbed_by_an_opaque_piece_percent": 44, "daylight_through_a_10_nm_film_percent": 24, "width_of_hyperbolic_range_eV": 0.0, "absorption_of_a_small_sphere_in_water_um2_per_um3": {"400 to 700 nm": 16, "700 to 1350 nm": 4.4}, "mean_interband_ε2_from_800_to_2500_nm": 31}, "structure": {"cell": {"a": 6.592, "b": 4.208, "c": 9.773}, "sites": [["Sc", "2a", 0, 0, 0], ["Hf", "2b", 0.5, 0, 0.1461], ["Pd", "2a", 0, 0, 0.2796], ["Pd", "2b", 0.5, 0, 0.8656], ["Al", "4c", 0.2026, 0, 0.7068], ["Al", "4c", 0.3001, 0, 0.438]], "relaxed_in": "r²SCAN", "starting_structure": "a calculated one from the Open Quantum Materials Database"}, "ground_state": {"method": "r²SCAN", "program": "dft", "energy_above_hull_meV_per_atom": 25, "magnetic_order": "none"}, "notes_on_the_results": {"notes": ["The free electrons' plasma energy is 3.54 eV (1.7 along a, 4.2 along b and 4.1 along c). The plasmon is given for light polarised along b, where the crystal conducts best. That polarisation's ε₁ first rises through zero at 0.82 eV, but with an ε₂ of 29 that is too damped to count as a plasmon. The lowest zero that is sharp, or has little loss, is the plasmon at 15.90 eV.", "Up to 8 eV, the mean ε₂ of the transitions between bands has a local peak of 39 at 1.2 eV. For light polarised along b, the ε₂ of the transitions between bands is already over 1 at 0.3 eV, the lowest energy that is looked at, so no onset is given. A clear window, in which it stays under 1 just above the plasmon, is looked for only where the plasmon lies under 5 eV.", "At 633 nm, by axis, ε is 0.99 + 21i along a, −2.5 + 17i along b and −3.1 + 24i along c. Depending on the polarisation, it reflects 54% along a, 54% along b and 59% along c, a contrast of 5 points.", "The absorption of a small sphere of it in water has no strong, clear peak between 0.5 and 5 eV, but rises to 44 μm² per μm³ by 5 eV. The sphere's plasmon needs ε₁ near −3.5 and a small ε₂.", "From 1.89 eV to 5.58 eV, ε₁ is negative for one polarisation and positive for another, and that is the widest of several such stretches. But to count as hyperbolic it has to be larger in size than ε₂ in both, and no such range is 0.05 eV wide. Within that stretch it comes nearest at 2.72 eV, where ε is 0.70 + 21i along a, 5.4 + 11i along b and −6.4 + 9.6i along c."]}, "run_times": {"this_property": ["r²SCAN single point with independent-particle optics (8 atoms, 480 k-points, 240-point k-mesh for the optics, 104 bands, k·p interpolation between the k-points): 1.7 min on 4 vCPUs (AMD EPYC)."]}}